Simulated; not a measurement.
{"formula": "Sc4P3S", "space_group": "Pm-3m", "property": "electric field gradients and quadrupole couplings", "method": {"name": "r²SCAN", "program": "dft", "known_error": "In our tests on 74 crystals, 83 quadrupole couplings of various elements lay typically 10% from the measured ones, and within 25% four times in five, though small ones can be far off."}, "notes": ["The gradients are for atoms at rest. Vzz is the tensor's principal value of largest size. A coupling is the size of eQVzz/h, for the isotope's tabulated quadrupole moment Q (Stone, IAEA, INDC(NDS)-0833, 2021). A site's number counts its element's sites in the structure's order."], "caution": "Some of these results are doubtful; see the notes after them.", "structure": {"cell": {"a": 5.288}, "sites": [["Sc", "1a", 0, 0, 0], ["Sc", "3c", 0, 0.5, 0.5], ["P", "3d", 0.5, 0, 0], ["S", "1b", 0.5, 0.5, 0.5]], "relaxed_in": "r²SCAN", "starting_structure": "a calculated one from the Alexandria database"}, "values": {"sites": {"Sc1": {"Vzz_1e21_V_per_m2": 0.0}, "Sc2": {"Vzz_1e21_V_per_m2": 2.95, "asymmetry": 0.0, "Vzz_axis": "along ⟨100⟩ (towards a neighbouring S)", "isotope": "45Sc", "quadrupole_coupling_size_MHz": 15.7, "highest_NQR_line_MHz": 3.37}, "P": {"Vzz_1e21_V_per_m2": -0.37, "asymmetry": 0.0}, "S": {"Vzz_1e21_V_per_m2": 0.0}}}, "ground_state": {"method": "r²SCAN", "program": "dft", "energy_above_hull_meV_per_atom": 4, "magnetic_order": "none"}, "notes_on_the_results": {"notes": ["At P, a coarser mesh of k-points may change the gradient by up to a quarter, or by 0.04 × 10²¹ V/m² where it is small."]}, "run_times": {"this_property": ["r²SCAN single point with electric field gradients, 2 runs (8 atoms): 9 s (1,372 k-points) and 16 s (2,916 k-points) on 4 vCPUs (AMD EPYC)."]}}